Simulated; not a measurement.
{"formula": "Sb2Se3", "space_group": "C2/m", "property": "phonon spectrum", "method": {"name": "harmonic phonons by finite displacements in r²SCAN+rVV10", "program": "The DFT code for the forces and phonopy 4.13 for the interpolation, with our own scripts for the force constants and sums", "known_error": "In our tests of r²SCAN on insulators without moments, the highest optical frequency at Γ, without any longitudinal shift, was typically 1.3% from the measured one (91 crystals) and the entropy at 298 K 1.2% (62), with nine in ten within about 6 and 4%, but one soft polar mode was 30% too low."}, "notes": ["The force constants are from frozen waves at 6 distinct wavevectors, on a superlattice that is at least 7 Å across. One 10.5 Å across wasn't run, since it might have passed our limits on one calculation's memory, time or number of runs.", "The LO–TO splitting is from Born charges and ε∞ found by perturbation theory with r²SCAN.", "The optical frequencies at Γ are without the shift of the longitudinal modes.", "The sums over the modes are given whether or not the crystal survives to each temperature, and leave out anharmonicity and thermal expansion.", "An instability between the calculated wavevectors could be missed, as could a weak one to a uniform strain.", "The Debye temperature is that of a Debye spectrum with the same mean frequency, and can lie far from the usual one, which rests on the sound waves.", "The dispersion's lines are in the reciprocal axes of the conventional cell, and run from Γ up to the wave that doubles the primitive cell. A point with * is interpolated, which is least sure for the lowest branches, and can make a real mode imaginary. At ζ = 0 the longitudinal modes have their shift for that direction. On a superlattice under 10 Å across, a low mode with * can be off by half or more, as one was in our test of HfVGe. Here the interpolation may well make the lowest modes too soft.", "Wavevectors q are in the reciprocal axes of the conventional cell.", "The values leave out spin–orbit coupling.", "The remaining notes are on the crystal's structure and ground state.", "Without spin–orbit coupling, a narrow gap in r²SCAN+rVV10 of a compound of Sb, Te, Hg or Tl can be too wide as well as too narrow."], "caution": "Some of these results are doubtful; see the notes after them.", "values": {"has_imaginary_modes": false, "highest_frequency_cm-1": 213, "optical_frequencies_at_gamma_cm-1": [42, 46, 47, 54, 56, 68, 69, 71, 86, 90, 91, 99, 105, 121, 124, 132, 135, 136, 137, 149, 157, 180, 182, 187, 194, 199, 209], "highest_longitudinal_frequency_at_gamma_cm-1": 211, "frequencies_at_zone_boundary_cm-1": {"q = (1, 0, 0)": [20, 24, 32, 39, 47, 49, 52, 55, 63, 68, 77, 83, 94, 96, 102, 103, 120, 126, 129, 134, 136, 137, 152, 154, 182, 187, 190, 197, 203, 213], "q = (1, 0, 1/2)": [21, 28, 31, 41, 48, 49, 60, 64, 70, 71, 79, 81, 85, 102, 108, 112, 122, 132, 136, 136, 137, 138, 148, 156, 178, 180, 190, 192, 207, 211], "q = (0, 0, 1/2)": [23, 28, 32, 40, 44, 48, 49, 58, 70, 71, 84, 85, 91, 108, 109, 115, 117, 129, 136, 138, 140, 147, 156, 158, 183, 184, 186, 191, 206, 209], "q = (1/2, 1/2, 0)": [45, 46, 53, 55, 60, 63, 68, 71, 74, 76, 84, 86, 96, 97, 106, 108, 130, 132, 134, 135, 137, 139, 150, 152, 165, 171, 176, 179, 196, 196], "q = (1/2, 1/2, 1/2)": [46, 49, 51, 56, 63, 63, 69, 76, 80, 81, 87, 88, 101, 102, 105, 108, 124, 125, 135, 136, 139, 139, 149, 151, 159, 163, 178, 181, 195, 197]}, "dispersion_cm-1": {"(ζ, 0, 0)": {"ζ = 0": [0, 0, 0, 43, 46, 47, 54, 56, 68, 69, 75, 86, 90, 92, 99, 105, 124, 124, 132, 135, 136, 137, 149, 157, 182, 184, 187, 199, 200, 211], "ζ = 1/2*": [13, 14, 24, 37, 47, 49, 54, 54, 67, 69, 76, 86, 90, 94, 100, 104, 122, 125, 131, 135, 136, 137, 151, 155, 183, 186, 188, 199, 201, 212], "ζ = 1": [20, 24, 32, 39, 47, 49, 52, 55, 63, 68, 77, 83, 94, 96, 102, 103, 120, 126, 129, 134, 136, 137, 152, 154, 182, 187, 190, 197, 203, 213]}, "(0, ζ, 0)": {"ζ = 0": [0, 0, 0, 42, 46, 47, 54, 56, 68, 69, 71, 90, 91, 99, 105, 121, 122, 132, 134, 135, 137, 149, 157, 180, 182, 184, 187, 194, 199, 209], "ζ = 1/2*": [45, 45, 53, 56, 60, 65, 67, 68, 74, 78, 85, 85, 95, 98, 106, 108, 130, 132, 134, 134, 138, 138, 151, 151, 165, 170, 176, 179, 195, 196], "ζ = 1": [20, 24, 32, 39, 47, 49, 52, 55, 63, 68, 77, 83, 94, 96, 102, 103, 120, 126, 129, 134, 136, 137, 152, 154, 182, 187, 190, 197, 203, 213]}, "(0, 0, ζ)": {"ζ = 0": [0, 0, 0, 46, 47, 49, 54, 56, 68, 69, 85, 86, 90, 99, 105, 120, 124, 132, 135, 136, 137, 147, 157, 159, 181, 182, 187, 199, 202, 209], "ζ = 1/4*": [14, 21, 23, 40, 45, 50, 54, 58, 66, 70, 82, 89, 90, 102, 107, 118, 121, 131, 135, 137, 138, 148, 156, 159, 182, 183, 187, 195, 205, 209], "ζ = 1/2": [23, 28, 32, 40, 44, 48, 49, 58, 70, 71, 84, 85, 91, 108, 109, 115, 117, 129, 136, 138, 140, 147, 156, 158, 183, 184, 186, 191, 206, 209]}}, "density_of_states": {"bin_width_cm-1": 20, "percent_of_modes": [1, 5, 13, 12, 11, 11, 18, 8, 7, 11, 2]}, "mean_frequency_cm-1": 112, "mean_frequency_by_element_cm-1": {"Sb": 99, "Se": 121}, "debye_temperature_of_the_mean_frequency_K": 215, "widest_gap_cm-1": 0, "zero_point_energy_meV_per_atom": 20.9, "vibrational_free_energy_meV_per_atom": {"50 K": 19, "100 K": 12, "200 K": -16, "298 K": -56, "600 K": -223, "1000 K": -505}, "vibrational_entropy_J_per_K_mol_atoms": {"50 K": 8.0, "100 K": 19.2, "200 K": 34.3, "298 K": 43.9, "600 K": 61.0, "1000 K": 73.7}, "isochoric_heat_capacity_J_per_K_mol_atoms": {"50 K": 12.1, "100 K": 19.7, "200 K": 23.4, "298 K": 24.2, "600 K": 24.8, "1000 K": 24.9}, "isochoric_specific_heat_at_298_K_J_per_g_K": 0.252, "mean_on_site_force_constant_N_per_m": {"Sb": 93, "Se": 77}, "rms_displacement_along_one_axis_at_298_K_Å": null, "rms_displacement_along_one_axis_at_0_K_Å": null, "rms_displacement_by_axis_at_298_K_Å": null}, "measured": ["Measured on Sb2Se3 (orthorhombic, Pnma): Debye temperature 240 K.", "Measured on Sb2Se3 (Pnma): Debye temperature 177.1 K (calorimetric, PPMS relaxation calorimetry).", "Measured on Sb2Se3 (Pnma): heat capacity 124.9 J/(mol K), or 24.98 J/(K·mol of atoms) (298.15 K).", "Measured on Sb2Se3 (Pnma): heat capacity 124.9 J/(mol K) (298 K).", "Measured on Sb2Se3 (orthorhombic Pbnm, Pnma): highest zone-centre phonon 213.3 cm⁻¹ (single crystal, Raman spectroscopy).", "Measured on Sb2Se3 (Pnma): highest zone-centre phonon 213 cm⁻¹ (at 300 K, by Raman spectroscopy, on a single crystal).", "Measured on Sb2Se3 (orthorhombic, Pnma): standard entropy 212.1 J/(mol K) (298 K).", "Measured on Sb2Se3 (Pnma): standard entropy 211.4 J/(mol K) (298 K).", "Measured on Sb2Se3 (Pnma): standard entropy 213 J/(mol K) (298.15 K, low-temperature calorimetry)."], "structure": {"cell": {"a": 14.096, "b": 4, "c": 9.913, "beta": 96.68}, "sites": [["Sb", "4i", 0.1142, 0, 0.4524], ["Sb", "4i", 0.3044, 0, 0.8632], ["Se", "4i", 0.1245, 0, 0.9616], ["Se", "4i", 0.2761, 0, 0.3452], ["Se", "4i", 0.4689, 0, 0.7088]], "relaxed_in": "r²SCAN+rVV10", "starting_structure": "a guess, made by putting other elements into another crystal's structure, and relaxing or resizing it with learned potentials"}, "ground_state": {"method": "r²SCAN+rVV10", "program": "dft", "energy_above_hull_meV_per_atom": 16, "magnetic_order": "none"}, "notes_on_the_results": {"notes": ["No mode is imaginary at the wavevectors that were calculated. Between them the interpolation dips to 16i cm⁻¹ in a few modes, which is probably its own error. Calculated directly at q = (2/5, 0, 1/5), where it gave 16i, the lowest mode is 18 cm⁻¹.", "The zone's boundary is listed only where a wave doubles the cell. The softest mode there has 62% of its kinetic energy on Sb and 38% on Se, and moves the atoms mostly along b. Sb moves furthest.", "The spectrum has no gap wider than 6 cm⁻¹.", "The displacements are unsettled and may be far off, and the sums at 50 to 200 K are less sure than the rest, since they rest on the longest waves, which the interpolation makes too soft.", "The remaining notes are on the crystal's structure and ground state.", "The crystal lies 16 meV per atom above another structure of this formula, a measured one (COD 1537807) in space group Pnma, whose strongest bonds, judged by their lengths, form chains."]}, "run_times": {"this_property": ["r²SCAN+rVV10 single point, 94 runs: from 12 s (10 atoms, 225 k-points) to 4.6 min (50 atoms, 45 k-points) on 16 vCPUs, summing to 87 min.", "r²SCAN DFPT permittivity and Born charges with their ground state (10 atoms, 144 k-points, further k-points of its own for the field's response): 1.7 min on 16 vCPUs (AMD EPYC).", "phonopy, phonon spectrum and thermal properties from given force constants (10 atoms): 3 s on 4 vCPUs (Intel Xeon).", "phonopy, phonon density of states from given force constants (10 atoms): 2 s on 4 vCPUs (AMD EPYC).", "phonopy, phonon dispersion from given force constants (10 atoms): 1 s on 4 vCPUs (AMD EPYC).", "Together these used 24 vCPU-hours."]}}